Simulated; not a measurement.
{"series": "on hydroxylated α-Al₂O₃(0001), with 15.3 bridging OH per nm²: SiMe₃L binds at O–H and loses L as HL", "what_changes": "the ligand L", "about": "These values are gathered from the members' own records, and the series may have further members that aren't given here. A pair of members is compared in the methods that have both. The methods disagree on it if two put it in opposite orders, each by more than any stated margin, and it's otherwise too close to tell if one is within that margin. Signs are counted likewise. A percentage is null where the mean size is within the margin. Agreement between methods doesn't show that they're right.", "quantities": [{"quantity": "the barrier from the lowest earlier minimum on the surface to the saddle, in eV", "methods_and_checks": ["Plane-wave PAW DFT on slabs in the DFT code, with no zero-point terms. A learned potential proposed the structures, r²SCAN+rVV10 converged them, and any other method is a single point on those. This sort of step missed our check against measurements. Against 4 measured apparent activation energies, of silanes with silica's OH and of water with Al–CH₃, with zero-point terms added, r²SCAN+rVV10 was off by 0.27 eV on average (31% of their mean size), and too low in 2. On the same structures the error was 0.26 eV (30%) in HSE06-D3(BJ), 0.28 eV (33%) in rev-vdW-DF2, 0.48 eV (56%) in RPBE. Of 5 differences over 0.3 eV between those cases, r²SCAN+rVV10 had the right sign in 3, and was off by 0.45 eV (55%) on average. One reference was measured in supercritical CO₂, and one is our slope through two measured rates. No barrier of a metal precursor, or on a nitride, was checked. As a rough test of energies, one molecule's ligand exchanges in r²SCAN+rVV10 released this share of a whole cycle's measured heat, which includes the film's condensation: 72% for Al₂O₃. RPBE has no dispersion term, so can put a state that dispersion binds, as it does a large adsorbed molecule, far too high. The methods' agreement is therefore also counted without it."], "members": [{"member": "Cl", "note": "Its own record lists a doubt.", "r²SCAN+rVV10": 1.76, "HSE06-D3(BJ)": 1.77, "rev-vdW-DF2": 1.69, "RPBE": 2.14, "ωB97M-V": 1.77}, {"member": "NC₄H₈", "r²SCAN+rVV10": 2.03, "HSE06-D3(BJ)": 2.04, "rev-vdW-DF2": 2.0, "RPBE": 2.65, "ωB97M-V": 2.03}, {"member": "NEt₂", "r²SCAN+rVV10": 2.14, "HSE06-D3(BJ)": 2.16, "rev-vdW-DF2": 2.08, "RPBE": 2.54, "ωB97M-V": 2.19}, {"member": "NHSiMe₃", "r²SCAN+rVV10": 2.15, "HSE06-D3(BJ)": 2.18, "rev-vdW-DF2": 1.97, "RPBE": 2.6, "ωB97M-V": 2.24}, {"member": "NMe₂", "note": "The path rises with no saddle."}, {"member": "OEt", "note": "Its own record lists a doubt. Its largest rise ends at a product far above its lowest.", "r²SCAN+rVV10": 1.64, "HSE06-D3(BJ)": 1.63, "rev-vdW-DF2": 1.54, "RPBE": 2.03, "ωB97M-V": 1.73}, {"member": "OMe", "note": "Its own record lists a doubt. Its largest rise ends at a product far above its lowest.", "r²SCAN+rVV10": 1.6, "HSE06-D3(BJ)": 1.59, "rev-vdW-DF2": 1.51, "RPBE": 2.03, "ωB97M-V": 1.69}], "agreement": {"margin": 0.03, "all methods but RPBE": {"on_each_member's_sign": {"agree": 6, "disagree": 0}, "on_each_pair's_order": {"agree": 12, "disagree": 1, "too_close_to_tell": 2}}, "all methods": {"on_each_member's_sign": {"agree": 6, "disagree": 0}, "on_each_pair's_order": {"agree": 11, "disagree": 3, "too_close_to_tell": 1}}, "HSE06-D3(BJ) against r²SCAN+rVV10": {"on_each_member's_sign": {"agree": 6, "disagree": 0}, "on_each_pair's_order": {"agree": 14, "disagree": 0, "too_close_to_tell": 1}, "mean_difference": 0.00833, "mean_absolute_difference_as_percent_of_the_mean_size": 0.8, "mean_absolute_difference_in_changes_between_members_as_percent_of_their_mean_size": 6.4}, "rev-vdW-DF2 against r²SCAN+rVV10": {"on_each_member's_sign": {"agree": 6, "disagree": 0}, "on_each_pair's_order": {"agree": 12, "disagree": 0, "too_close_to_tell": 3}, "mean_difference": -0.0883, "mean_absolute_difference_as_percent_of_the_mean_size": 4.7, "mean_absolute_difference_in_changes_between_members_as_percent_of_their_mean_size": 19.7}, "ωB97M-V against r²SCAN+rVV10": {"on_each_member's_sign": {"agree": 6, "disagree": 0}, "on_each_pair's_order": {"agree": 14, "disagree": 0, "too_close_to_tell": 1}, "mean_difference": 0.055, "mean_absolute_difference_as_percent_of_the_mean_size": 2.9, "mean_absolute_difference_in_changes_between_members_as_percent_of_their_mean_size": 16.2}, "RPBE against r²SCAN+rVV10": {"on_each_member's_sign": {"agree": 6, "disagree": 0}, "on_each_pair's_order": {"agree": 11, "disagree": 2, "too_close_to_tell": 2}, "mean_difference": 0.445, "mean_absolute_difference_as_percent_of_the_mean_size": 23.6, "mean_absolute_difference_in_changes_between_members_as_percent_of_their_mean_size": 31.2}}}, {"quantity": "the largest rise on the whole way from the reactants to the products, any desorption included, in eV", "methods_and_checks": ["Plane-wave PAW DFT on slabs in the DFT code, with no zero-point terms. A learned potential proposed the structures, r²SCAN+rVV10 converged them, and any other method is a single point on those. This sort of step missed our check against measurements. Against 4 measured apparent activation energies, of silanes with silica's OH and of water with Al–CH₃, with zero-point terms added, r²SCAN+rVV10 was off by 0.27 eV on average (31% of their mean size), and too low in 2. On the same structures the error was 0.26 eV (30%) in HSE06-D3(BJ), 0.28 eV (33%) in rev-vdW-DF2, 0.48 eV (56%) in RPBE. Of 5 differences over 0.3 eV between those cases, r²SCAN+rVV10 had the right sign in 3, and was off by 0.45 eV (55%) on average. One reference was measured in supercritical CO₂, and one is our slope through two measured rates. No barrier of a metal precursor, or on a nitride, was checked. As a rough test of energies, one molecule's ligand exchanges in r²SCAN+rVV10 released this share of a whole cycle's measured heat, which includes the film's condensation: 72% for Al₂O₃. RPBE has no dispersion term, so can put a state that dispersion binds, as it does a large adsorbed molecule, far too high. The methods' agreement is therefore also counted without it."], "members": [{"member": "Cl", "note": "Its own record lists a doubt.", "r²SCAN+rVV10": 1.76, "HSE06-D3(BJ)": 1.77, "rev-vdW-DF2": 1.69, "RPBE": 2.31, "ωB97M-V": 1.77}, {"member": "NC₄H₈", "r²SCAN+rVV10": 2.03, "HSE06-D3(BJ)": 2.04, "rev-vdW-DF2": 2.0, "RPBE": 3.11, "ωB97M-V": 2.03}, {"member": "NEt₂", "r²SCAN+rVV10": 2.14, "HSE06-D3(BJ)": 2.16, "rev-vdW-DF2": 2.08, "RPBE": 3.08, "ωB97M-V": 2.19}, {"member": "NHSiMe₃", "r²SCAN+rVV10": 2.15, "HSE06-D3(BJ)": 2.18, "rev-vdW-DF2": 1.97, "RPBE": 3.03, "ωB97M-V": 2.24}, {"member": "NMe₂", "note": "No saddle was found. Its own record lists a doubt.", "r²SCAN+rVV10": 2.01, "HSE06-D3(BJ)": 2.06, "rev-vdW-DF2": 2.01, "RPBE": 3.03, "ωB97M-V": 1.99}, {"member": "OEt", "note": "Its own record lists a doubt. Its largest rise ends at a product far above its lowest.", "r²SCAN+rVV10": 2.41, "HSE06-D3(BJ)": 2.37, "rev-vdW-DF2": 2.24, "RPBE": 2.33, "ωB97M-V": 2.37}, {"member": "OMe", "note": "Its own record lists a doubt. Its largest rise ends at a product far above its lowest.", "r²SCAN+rVV10": 2.31, "HSE06-D3(BJ)": 2.24, "rev-vdW-DF2": 2.15, "RPBE": 2.23, "ωB97M-V": 2.25}], "agreement": {"margin": 0.03, "all methods but RPBE": {"on_each_member's_sign": {"agree": 7, "disagree": 0}, "on_each_pair's_order": {"agree": 16, "disagree": 2, "too_close_to_tell": 3}}, "all methods": {"on_each_member's_sign": {"agree": 7, "disagree": 0}, "on_each_pair's_order": {"agree": 6, "disagree": 12, "too_close_to_tell": 3}}, "HSE06-D3(BJ) against r²SCAN+rVV10": {"on_each_member's_sign": {"agree": 7, "disagree": 0}, "on_each_pair's_order": {"agree": 19, "disagree": 0, "too_close_to_tell": 2}, "mean_difference": 0.00143, "mean_absolute_difference_as_percent_of_the_mean_size": 1.6, "mean_absolute_difference_in_changes_between_members_as_percent_of_their_mean_size": 19.1}, "rev-vdW-DF2 against r²SCAN+rVV10": {"on_each_member's_sign": {"agree": 7, "disagree": 0}, "on_each_pair's_order": {"agree": 17, "disagree": 1, "too_close_to_tell": 3}, "mean_difference": -0.0957, "mean_absolute_difference_as_percent_of_the_mean_size": 4.5, "mean_absolute_difference_in_changes_between_members_as_percent_of_their_mean_size": 34.5}, "ωB97M-V against r²SCAN+rVV10": {"on_each_member's_sign": {"agree": 7, "disagree": 0}, "on_each_pair's_order": {"agree": 18, "disagree": 0, "too_close_to_tell": 3}, "mean_difference": 0.00429, "mean_absolute_difference_as_percent_of_the_mean_size": 1.8, "mean_absolute_difference_in_changes_between_members_as_percent_of_their_mean_size": 24.7}, "RPBE against r²SCAN+rVV10": {"on_each_member's_sign": {"agree": 7, "disagree": 0}, "on_each_pair's_order": {"agree": 6, "disagree": 10, "too_close_to_tell": 5}, "mean_difference": 0.616, "mean_absolute_difference_as_percent_of_the_mean_size": 31.3, "mean_absolute_difference_in_changes_between_members_as_percent_of_their_mean_size": 227.3}}}, {"quantity": "the saddle's energy from the gas, in eV", "methods_and_checks": ["Plane-wave PAW DFT on slabs in the DFT code, with no zero-point terms. A learned potential proposed the structures, r²SCAN+rVV10 converged them, and any other method is a single point on those. This sort of step missed our check against measurements. Against 4 measured apparent activation energies, of silanes with silica's OH and of water with Al–CH₃, with zero-point terms added, r²SCAN+rVV10 was off by 0.27 eV on average (31% of their mean size), and too low in 2. On the same structures the error was 0.26 eV (30%) in HSE06-D3(BJ), 0.28 eV (33%) in rev-vdW-DF2, 0.48 eV (56%) in RPBE. Of 5 differences over 0.3 eV between those cases, r²SCAN+rVV10 had the right sign in 3, and was off by 0.45 eV (55%) on average. One reference was measured in supercritical CO₂, and one is our slope through two measured rates. No barrier of a metal precursor, or on a nitride, was checked. As a rough test of energies, one molecule's ligand exchanges in r²SCAN+rVV10 released this share of a whole cycle's measured heat, which includes the film's condensation: 72% for Al₂O₃. RPBE has no dispersion term, so can put a state that dispersion binds, as it does a large adsorbed molecule, far too high. The methods' agreement is therefore also counted without it."], "members": [{"member": "Cl", "note": "Its own record lists a doubt.", "r²SCAN+rVV10": 1.24, "HSE06-D3(BJ)": 1.15, "rev-vdW-DF2": 1.23, "RPBE": 2.31, "ωB97M-V": 1.22}, {"member": "NC₄H₈", "r²SCAN+rVV10": 1.13, "HSE06-D3(BJ)": 1.05, "rev-vdW-DF2": 1.22, "RPBE": 3.11, "ωB97M-V": 1.06}, {"member": "NEt₂", "r²SCAN+rVV10": 1.34, "HSE06-D3(BJ)": 1.26, "rev-vdW-DF2": 1.37, "RPBE": 3.08, "ωB97M-V": 1.31}, {"member": "NHSiMe₃", "r²SCAN+rVV10": 1.35, "HSE06-D3(BJ)": 1.23, "rev-vdW-DF2": 1.28, "RPBE": 3.03, "ωB97M-V": 1.38}, {"member": "NMe₂", "note": "The path rises with no saddle."}, {"member": "OEt", "note": "Its own record lists a doubt. Its largest rise ends at a product far above its lowest.", "r²SCAN+rVV10": 0.81, "HSE06-D3(BJ)": 0.72, "rev-vdW-DF2": 0.8, "RPBE": 2.33, "ωB97M-V": 0.84}, {"member": "OMe", "note": "Its own record lists a doubt. Its largest rise ends at a product far above its lowest.", "r²SCAN+rVV10": 0.88, "HSE06-D3(BJ)": 0.79, "rev-vdW-DF2": 0.85, "RPBE": 2.23, "ωB97M-V": 0.93}], "agreement": {"margin": 0.03, "all methods but RPBE": {"on_each_member's_sign": {"agree": 6, "disagree": 0}, "on_each_pair's_order": {"agree": 13, "disagree": 1, "too_close_to_tell": 1}}, "all methods": {"on_each_member's_sign": {"agree": 6, "disagree": 0}, "on_each_pair's_order": {"agree": 9, "disagree": 4, "too_close_to_tell": 2}}, "HSE06-D3(BJ) against r²SCAN+rVV10": {"on_each_member's_sign": {"agree": 6, "disagree": 0}, "on_each_pair's_order": {"agree": 14, "disagree": 0, "too_close_to_tell": 1}, "mean_difference": -0.0917, "mean_absolute_difference_as_percent_of_the_mean_size": 8.1, "mean_absolute_difference_in_changes_between_members_as_percent_of_their_mean_size": 5.5}, "rev-vdW-DF2 against r²SCAN+rVV10": {"on_each_member's_sign": {"agree": 6, "disagree": 0}, "on_each_pair's_order": {"agree": 13, "disagree": 0, "too_close_to_tell": 2}, "mean_difference": 0.0, "mean_absolute_difference_as_percent_of_the_mean_size": 3.6, "mean_absolute_difference_in_changes_between_members_as_percent_of_their_mean_size": 23.4}, "ωB97M-V against r²SCAN+rVV10": {"on_each_member's_sign": {"agree": 6, "disagree": 0}, "on_each_pair's_order": {"agree": 14, "disagree": 0, "too_close_to_tell": 1}, "mean_difference": -0.00167, "mean_absolute_difference_as_percent_of_the_mean_size": 3.4, "mean_absolute_difference_in_changes_between_members_as_percent_of_their_mean_size": 19.8}, "RPBE against r²SCAN+rVV10": {"on_each_member's_sign": {"agree": 6, "disagree": 0}, "on_each_pair's_order": {"agree": 9, "disagree": 3, "too_close_to_tell": 3}, "mean_difference": 1.56, "mean_absolute_difference_as_percent_of_the_mean_size": 138.4, "mean_absolute_difference_in_changes_between_members_as_percent_of_their_mean_size": 140.3}}}, {"quantity": "the adsorption energy, in eV", "methods_and_checks": ["Plane-wave PAW DFT on slabs in the DFT code, with no zero-point terms. A learned potential proposed the structures, r²SCAN+rVV10 converged them, and any other method is a single point on those. This sort of step missed our check against measurements. Against 4 measured apparent activation energies, of silanes with silica's OH and of water with Al–CH₃, with zero-point terms added, r²SCAN+rVV10 was off by 0.27 eV on average (31% of their mean size), and too low in 2. On the same structures the error was 0.26 eV (30%) in HSE06-D3(BJ), 0.28 eV (33%) in rev-vdW-DF2, 0.48 eV (56%) in RPBE. Of 5 differences over 0.3 eV between those cases, r²SCAN+rVV10 had the right sign in 3, and was off by 0.45 eV (55%) on average. One reference was measured in supercritical CO₂, and one is our slope through two measured rates. No barrier of a metal precursor, or on a nitride, was checked. As a rough test of energies, one molecule's ligand exchanges in r²SCAN+rVV10 released this share of a whole cycle's measured heat, which includes the film's condensation: 72% for Al₂O₃. RPBE has no dispersion term, so can put a state that dispersion binds, as it does a large adsorbed molecule, far too high. The methods' agreement is therefore also counted without it."], "members": [{"member": "Cl", "note": "Its own record lists a doubt.", "r²SCAN+rVV10": -0.52, "HSE06-D3(BJ)": -0.62, "rev-vdW-DF2": -0.46, "RPBE": 0.18, "ωB97M-V": -0.55}, {"member": "NC₄H₈", "r²SCAN+rVV10": -0.89, "HSE06-D3(BJ)": -0.98, "rev-vdW-DF2": -0.77, "RPBE": 0.46, "ωB97M-V": -0.97}, {"member": "NEt₂", "r²SCAN+rVV10": -0.8, "HSE06-D3(BJ)": -0.9, "rev-vdW-DF2": -0.7, "RPBE": 0.54, "ωB97M-V": -0.88}, {"member": "NHSiMe₃", "r²SCAN+rVV10": -0.79, "HSE06-D3(BJ)": -0.96, "rev-vdW-DF2": -0.69, "RPBE": 0.43, "ωB97M-V": -0.86}, {"member": "NMe₂", "note": "Its own record lists a doubt.", "r²SCAN+rVV10": -0.82, "HSE06-D3(BJ)": -0.91, "rev-vdW-DF2": -0.73, "RPBE": 0.29, "ωB97M-V": -0.87}, {"member": "OEt", "note": "Its own record lists a doubt. Its largest rise ends at a product far above its lowest.", "r²SCAN+rVV10": -0.82, "HSE06-D3(BJ)": -0.91, "rev-vdW-DF2": -0.74, "RPBE": 0.3, "ωB97M-V": -0.88}, {"member": "OMe", "note": "Its own record lists a doubt. Its largest rise ends at a product far above its lowest.", "r²SCAN+rVV10": -0.73, "HSE06-D3(BJ)": -0.8, "rev-vdW-DF2": -0.65, "RPBE": 0.2, "ωB97M-V": -0.77}], "agreement": {"margin": 0.03, "all methods but RPBE": {"on_each_member's_sign": {"agree": 7, "disagree": 0}, "on_each_pair's_order": {"agree": 13, "disagree": 2, "too_close_to_tell": 6}}, "all methods": {"on_each_member's_sign": {"agree": 0, "disagree": 7}, "on_each_pair's_order": {"agree": 1, "disagree": 14, "too_close_to_tell": 6}}, "HSE06-D3(BJ) against r²SCAN+rVV10": {"on_each_member's_sign": {"agree": 7, "disagree": 0}, "on_each_pair's_order": {"agree": 14, "disagree": 0, "too_close_to_tell": 7}, "mean_difference": -0.101, "mean_absolute_difference_as_percent_of_the_mean_size": 13.2, "mean_absolute_difference_in_changes_between_members_as_percent_of_their_mean_size": 25.0}, "rev-vdW-DF2 against r²SCAN+rVV10": {"on_each_member's_sign": {"agree": 7, "disagree": 0}, "on_each_pair's_order": {"agree": 14, "disagree": 0, "too_close_to_tell": 7}, "mean_difference": 0.09, "mean_absolute_difference_as_percent_of_the_mean_size": 11.7, "mean_absolute_difference_in_changes_between_members_as_percent_of_their_mean_size": 18.2}, "ωB97M-V against r²SCAN+rVV10": {"on_each_member's_sign": {"agree": 7, "disagree": 0}, "on_each_pair's_order": {"agree": 15, "disagree": 0, "too_close_to_tell": 6}, "mean_difference": -0.0586, "mean_absolute_difference_as_percent_of_the_mean_size": 7.6, "mean_absolute_difference_in_changes_between_members_as_percent_of_their_mean_size": 18.9}, "RPBE against r²SCAN+rVV10": {"on_each_member's_sign": {"agree": 0, "disagree": 7}, "on_each_pair's_order": {"agree": 1, "disagree": 12, "too_close_to_tell": 8}, "mean_difference": 1.11, "mean_absolute_difference_as_percent_of_the_mean_size": 144.7, "mean_absolute_difference_in_changes_between_members_as_percent_of_their_mean_size": 218.2}}}, {"quantity": "the reaction energy, in eV", "methods_and_checks": ["Plane-wave PAW DFT on slabs in the DFT code, with no zero-point terms. A learned potential proposed the structures, r²SCAN+rVV10 converged them, and any other method is a single point on those. This sort of step missed our check against measurements. Against 4 measured apparent activation energies, of silanes with silica's OH and of water with Al–CH₃, with zero-point terms added, r²SCAN+rVV10 was off by 0.27 eV on average (31% of their mean size), and too low in 2. On the same structures the error was 0.26 eV (30%) in HSE06-D3(BJ), 0.28 eV (33%) in rev-vdW-DF2, 0.48 eV (56%) in RPBE. Of 5 differences over 0.3 eV between those cases, r²SCAN+rVV10 had the right sign in 3, and was off by 0.45 eV (55%) on average. One reference was measured in supercritical CO₂, and one is our slope through two measured rates. No barrier of a metal precursor, or on a nitride, was checked. As a rough test of energies, one molecule's ligand exchanges in r²SCAN+rVV10 released this share of a whole cycle's measured heat, which includes the film's condensation: 72% for Al₂O₃. RPBE has no dispersion term, so can put a state that dispersion binds, as it does a large adsorbed molecule, far too high. The methods' agreement is therefore also counted without it."], "members": [{"member": "Cl", "note": "Its own record lists a doubt.", "r²SCAN+rVV10": 0.13, "HSE06-D3(BJ)": 0.02, "rev-vdW-DF2": 0.19, "RPBE": 1.14, "ωB97M-V": 0.03}, {"member": "NC₄H₈", "r²SCAN+rVV10": -0.49, "HSE06-D3(BJ)": -0.58, "rev-vdW-DF2": -0.37, "RPBE": 0.39, "ωB97M-V": -0.55}, {"member": "NEt₂", "r²SCAN+rVV10": -0.66, "HSE06-D3(BJ)": -0.75, "rev-vdW-DF2": -0.55, "RPBE": 0.09, "ωB97M-V": -0.7}, {"member": "NHSiMe₃", "r²SCAN+rVV10": -0.41, "HSE06-D3(BJ)": -0.49, "rev-vdW-DF2": -0.32, "RPBE": 0.44, "ωB97M-V": -0.45}, {"member": "NMe₂", "note": "Its own record lists a doubt.", "r²SCAN+rVV10": -0.56, "HSE06-D3(BJ)": -0.66, "rev-vdW-DF2": -0.44, "RPBE": 0.33, "ωB97M-V": -0.62}, {"member": "OEt", "note": "Its own record lists a doubt. Its largest rise ends at a product far above its lowest.", "r²SCAN+rVV10": -0.04, "HSE06-D3(BJ)": -0.18, "rev-vdW-DF2": 0.03, "RPBE": 0.81, "ωB97M-V": -0.12}, {"member": "OMe", "note": "Its own record lists a doubt. Its largest rise ends at a product far above its lowest.", "r²SCAN+rVV10": -0.04, "HSE06-D3(BJ)": -0.19, "rev-vdW-DF2": 0.02, "RPBE": 0.81, "ωB97M-V": -0.13}], "agreement": {"margin": 0.03, "all methods but RPBE": {"on_each_member's_sign": {"agree": 4, "disagree": 0, "too_close_to_tell": 3}, "on_each_pair's_order": {"agree": 20, "disagree": 0, "too_close_to_tell": 1}}, "all methods": {"on_each_member's_sign": {"agree": 0, "disagree": 6, "too_close_to_tell": 1}, "on_each_pair's_order": {"agree": 20, "disagree": 0, "too_close_to_tell": 1}}, "HSE06-D3(BJ) against r²SCAN+rVV10": {"on_each_member's_sign": {"agree": 6, "disagree": 0, "too_close_to_tell": 1}, "on_each_pair's_order": {"agree": 20, "disagree": 0, "too_close_to_tell": 1}, "mean_difference": -0.109, "mean_absolute_difference_as_percent_of_the_mean_size": 32.6, "mean_absolute_difference_in_changes_between_members_as_percent_of_their_mean_size": 8.5}, "rev-vdW-DF2 against r²SCAN+rVV10": {"on_each_member's_sign": {"agree": 5, "disagree": 0, "too_close_to_tell": 2}, "on_each_pair's_order": {"agree": 20, "disagree": 0, "too_close_to_tell": 1}, "mean_difference": 0.09, "mean_absolute_difference_as_percent_of_the_mean_size": 27.0, "mean_absolute_difference_in_changes_between_members_as_percent_of_their_mean_size": 8.8}, "ωB97M-V against r²SCAN+rVV10": {"on_each_member's_sign": {"agree": 6, "disagree": 0, "too_close_to_tell": 1}, "on_each_pair's_order": {"agree": 20, "disagree": 0, "too_close_to_tell": 1}, "mean_difference": -0.0671, "mean_absolute_difference_as_percent_of_the_mean_size": 20.2, "mean_absolute_difference_in_changes_between_members_as_percent_of_their_mean_size": 7.8}, "RPBE against r²SCAN+rVV10": {"on_each_member's_sign": {"agree": 1, "disagree": 6}, "on_each_pair's_order": {"agree": 20, "disagree": 0, "too_close_to_tell": 1}, "mean_difference": 0.869, "mean_absolute_difference_as_percent_of_the_mean_size": 260.9, "mean_absolute_difference_in_changes_between_members_as_percent_of_their_mean_size": 23.1}}}]}